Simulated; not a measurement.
{"formula": "Ca3Y2UAs6", "space_group": "C2/m", "property": "band gap", "method": {"name": "HSE06, without phonons or spin–orbit coupling, but for the values that name the coupling", "program": "dft", "known_error": "In our three tests on gaps that end in an empty f level, HSE06 without spin–orbit coupling lay 0 to 1.1 eV above the measured optical gap."}, "notes": ["HSE06's band edges were sought on its k-mesh, at points where the ground state's bands lie at or near their edges, and where its own levels pointed to a narrower gap. So a place that symmetry doesn't fix is usually taken from those bands, and is only rough.", "The change that spin–orbit coupling makes to the gap is from HSE06 made self-consistent with it.", "Coordinates of k are in the reciprocal axes of the conventional cell."], "structure": {"cell": {"a": 7.149, "b": 12.373, "c": 7.213, "beta": 109.28}, "sites": [["Ca", "2a", 0, 0, 0], ["Ca", "4g", 0, 0.3298, 0], ["Y", "4h", 0, 0.1662, 0.5], ["U", "2d", 0, 0.5, 0.5], ["As", "4i", 0.2596, 0, 0.731], ["As", "8j", 0.2368, 0.3404, 0.7325]], "relaxed_in": "r²SCAN+rVV10", "starting_structure": "a calculated one from the Alexandria database"}, "values": {"band_gap_eV": 1.33, "gap_type": "indirect", "valence_top_at": "near k = (0.4, 0.3, −0.33)", "conduction_bottom_at": "zone-boundary point k = (0, 1, 0.5)", "least_direct_gap_eV": 1.36, "least_direct_gap_at": "zone-boundary point k = (0, 1, 0.5)", "band_gap_with_spin_orbit_eV": 1.01, "least_direct_gap_with_spin_orbit_eV": 1.24}, "ground_state": {"method": "r²SCAN+rVV10", "program": "dft", "energy_above_hull_meV_per_atom": 29, "band_gap_eV": 0.73, "band_gap_with_spin_orbit_eV": 0.6, "magnetic_order": "none"}, "notes_on_the_results": {"notes": ["The coupling changes the ground state's gap by at most a third, and on average narrows its direct gaps by under a third of the least one, so the bands are taken not to be inverted by it."]}, "run_times": {"this_property": ["HSE06 single point with band energies, 3 runs (12 atoms): from 44 s (18 k-points, bands at 7 k-points) to 4.0 min (36 k-points, bands at 6 k-points) on 16 vCPUs, summing to 7.6 min.", "HSE06+SOC single point with band energies, 2 runs (12 atoms, 36 k-points): 15 min (bands at 1 k-point) and 17 min (bands at 3 k-points) on 32 vCPUs (Intel Xeon).", "Together these used 19 vCPU-hours."]}}